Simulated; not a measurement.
{"formula": "Zr6N5", "space_group": "C2/m", "property": "electron–phonon coupling and superconductivity", "method": {"name": "Harmonic phonons and their coupling to the electrons by linear response in r²SCAN, without spin–orbit coupling, and then the isotropic Eliashberg equations, with an assumed μ* of 0.13, the conventional value (arXiv:cond-mat/9604124), which we take at the phonons' root mean square energy", "program": "dft", "known_error": "In our tests on 39 superconductors it gave 0.3 to 5.5 times the measured transition temperature, and typically 1.3 times, on 20 its λ was typically 1.5 times the value inferred from experiment, and a few metals that hardly superconduct, or don't, got transitions of up to 12 K."}, "notes": ["The mesh of phonons stands for a supercell 11 Å wide. The electrons' smearing of 0.4 eV, with which the phonons were calculated, can hide a weak charge-density wave. For the sums over the Fermi surface, the phonons and their coupling were interpolated onto a much denser mesh.", "Our own script gets the gap at 0 K, which is Δ and not 2Δ, from the isotropic transition by Mitrović's fit, the coherence length from that gap, and the penetration depth from λ and the plasma energy, as means over directions for a crystal without defects."], "values": {"electron_phonon_coupling_lambda": 0.58, "lambda_by_the_element_that_moves": {"Zr": 0.37, "N": 0.21}, "three_lowest_branches_share_of_lambda_percent": 14, "most_strongly_coupled_share_of_the_zone_that_gives_half_of_lambda_percent": 46, "superconducting_temperature_K": 4.3, "superconducting_temperature_at_other_mu_star_K": {"0.10": 6.5, "0.16": 2.6}, "superconducting_temperature_anisotropic_K": 4.6, "superconducting_temperature_by_mcmillans_formula_K": 4.9, "superconducting_temperature_by_allen_and_dynes_formula_K": 5.0, "superconducting_gap_meV": 0.65, "gap_spread_percent": 43, "london_penetration_depth_nm": 65, "coherence_length_nm": 91, "sommerfeld_coefficient_with_phonon_enhancement_mJ_per_K2_per_mol_of_formula_units": 15, "states_of_both_spins_at_fermi_level_per_eV_per_atom": 0.36, "plasma_energy_eV": 3.8, "root_mean_square_fermi_speed_1e6_m_per_s": 0.45, "coupling_weighted_logarithmic_mean_phonon_energy_meV": 31, "coupling_weighted_root_mean_square_phonon_energy_meV": 40, "lambda_times_mean_square_phonon_energy_meV2": 910, "phonon_energy_below_which_half_of_lambda_lies_meV": 27, "highest_phonon_energy_meV": 67}, "structure": {"cell": {"a": 5.633, "b": 9.739, "c": 5.622, "beta": 109.63}, "sites": [["Zr", "4i", 0.2413, 0, 0.7581], ["Zr", "8j", 0.2449, 0.1727, 0.2466], ["N", "2a", 0, 0, 0], ["N", "4g", 0, 0.334, 0], ["N", "4h", 0, 0.1644, 0.5]], "relaxed_in": "r²SCAN", "starting_structure": "a calculated one, made by putting other elements into a structure from the Materials Project or the Crystallography Open Database and relaxing it with the learned potential PET-OMat"}, "ground_state": {"method": "r²SCAN", "program": "dft", "energy_above_hull_meV_per_atom": 0, "magnetic_order": "none"}, "notes_on_the_results": {"notes": ["The anisotropic transition temperature is from equations that let the gap vary over the Fermi surface, and follow the density of states away from the Fermi level. At a quarter of that temperature, the middle 90% of the states at the Fermi level have gaps of 0.51 to 0.81 meV, a spread of 43% of their mean.", "With an eighth of the points on the mesh for the Fermi surface, λ comes out within 1%, and the transition within 0.1 K. The full mesh's density of states is within 3% of the converged one. The phonons' own mesh wasn't refined. At q = (0, 0, 0.5), q = (0, 1, 0.5) and q = (0.5, 0.5, 0) in the reciprocal axes of the cell that is given, where a distortion would double the primitive cell, the phonons are merely interpolated, so an instability there could be missed."]}, "run_times": {"this_property": ["r²SCAN single point, 2 runs (11 atoms): 8 s (4×4×4 k-mesh) and 30 s (600 k-points) on 4 vCPUs (Intel Xeon).", "r²SCAN relaxation (11 atoms, 294 k-points, 4 steps): 78 s on 4 vCPUs (AMD EPYC 7R43).", "r²SCAN DFPT electron–phonon coupling with its ground state, Boltzmann resistivity and Eliashberg equations (11 atoms, 216 k-points, 8-point q-mesh, 4,096-point fine k- and q-mesh): 27 min on 60 vCPUs (AMD EPYC).", "Together these used 27 vCPU-hours."]}}